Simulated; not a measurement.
{"formula": "Ti8FeCu3", "space_group": "P4/mmm", "property": "orbital make-up of the electronic states", "method": {"name": "r²SCAN, with Löwdin's projections of the states", "program": "our DFT code", "known_error": "In our tests on 61 crystals, our DFT code and VASP agreed within 0.05 eV on a centre and 1 point on a share nine times in ten, but another choice of orbitals often changes a share by 10 to 60% of itself, and typically moves a centre by 0.1 eV, or by 0.3 for an early metal's d and 0.7 for a metal's p."}, "notes": ["Our DFT code projects the states on free atoms' orbitals, made orthogonal by Löwdin's method, and our own script averages over energy, so counts and shares are approximate.", "A shell's centre is the mean energy of the middle 80% of its filled states, over all its element's atoms, and its marks are the means around their 10% and 90% points. Its count includes its share of the bonds, so a formally empty shell has one too.", "Energies are from the Fermi level, and states are counted down to −12 eV, or −17 for Ti 3d. A shell may have gaps between its marks, so its centre is a mean and needn't be a level. Weight in a distant band can pull a mark far out, and the centre too.", "Densities of states are of both spins, and are converged to about 5%, except beside narrow peaks and in dips. Those at the Fermi level are averaged over about 0.1 eV, so beside a steep edge they take in its tail.", "The rest of the states lies in shells that aren't named, such as most elements' outer s, or in no orbital, as between the atoms. Most metals' empty p shells aren't projected on, so their neighbours' counts and shares take in part of that weight.", "The remaining notes are on the crystal's structure and ground state.", "r²SCAN puts the magnetic metals Cr, Fe and Co too low in energy beside many of their compounds, so one that has been made can seem unstable, most of all where that element is among its competing phases."], "structure": {"cell": {"a": 2.937, "c": 20.765}, "sites": [["Ti", "2g", 0, 0, 0.1618], ["Ti", "2g", 0, 0, 0.3271], ["Ti", "2h", 0.5, 0.5, 0.0709], ["Ti", "2h", 0.5, 0.5, 0.4177], ["Fe", "1a", 0, 0, 0], ["Cu", "1b", 0, 0, 0.5], ["Cu", "2h", 0.5, 0.5, 0.2446]], "relaxed_in": "r²SCAN", "starting_structure": "a calculated one, made by putting other elements into a structure from the Materials Project or the Crystallography Open Database and relaxing it with the learned potential PET-OMat"}, "values": {"filled_shells": {"Ti 3d": {"electrons_per_atom": 3.0, "centre_eV": -1.41, "lower_mark_eV": -3.5, "upper_mark_eV": -0.4}, "Fe 3d": {"electrons_per_atom": 7.0, "centre_eV": -1.82, "lower_mark_eV": -2.9, "upper_mark_eV": -0.8}, "Cu 3d": {"electrons_per_atom": 9.7, "centre_eV": -3.51, "lower_mark_eV": -4.1, "upper_mark_eV": -2.5}}, "states_at_the_fermi_level_per_eV_per_atom": 0.56, "mean_states_per_eV_per_atom_in_ranges_from_the_fermi_level": {"−1.5 to 0 eV": 1.16, "−0.3 to 0 eV": 0.63, "0 to 0.3 eV": 0.51, "0 to 1.5 eV": 1.13}, "shares_at_the_fermi_level_percent": {"Ti 3d": 61, "Fe 3d": 7, "Cu 3d": 3, "the rest": 29}, "states_at_the_fermi_level_per_eV_per_atom_of_its_element": {"Ti 3d": 0.52, "Fe 3d": 0.44, "Cu 3d": 0.073}}, "ground_state": {"method": "r²SCAN", "program": "our DFT code", "energy_above_hull_meV_per_atom": 18, "magnetic_order": "none"}, "notes_on_the_results": {"notes": ["Within 1.5 eV of the Fermi level the density of states, per eV and atom and averaged over about 0.1 eV, is highest (1.89) at the upper end of that range. Within 1.5 eV of the Fermi level it is lowest (0.48) at +0.20 eV."]}, "run_times": {"this_property": ["Our DFT code, r²SCAN single point with density of states (12 atoms, 432 k-points, 1,936-point k-mesh for the density of states): 35 s on 16 vCPUs (AMD EPYC)."]}}